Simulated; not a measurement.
{"formula": "KC6O3NH2Cl2", "space_group": "P-1", "property": "surface energy and band edges", "of": {"face": "(0 1 0)", "termination": "O, with H at 0.31 Å beneath it as cut"}, "method": {"name": "r²SCAN+rVV10 on a slab, with HSE06 for the band edges that are marked so", "program": "dft", "known_error": "In our tests on ten faces, ionisation energies were on average 0.4 eV off in HSE06 and 0.8 in r²SCAN, and up to 1.1 and 1.7 too low (MgO), and seven faces' affinities 0.3 and 0.4 eV off on average, and up to 0.9 and 1.2; the surface energy is untested."}, "notes": ["Layers, chains or molecules can stay where the learned potential left them, with forces under the limit, so the outer atoms' moves are unsure.", "The cut breaks 3.2 K–O (2.72 Å) bonds per nm², for the two new faces together.", "The slab is bare and stoichiometric. A learned potential (PET-OMat) chose its cut and starting positions, from which r²SCAN+rVV10 relaxed it, with its middle held. A reconstruction may have been missed.", "The remaining notes are on the crystal's structure and ground state.", "The gap in r²SCAN+rVV10 is typically 20 to 30% too narrow, by our tests."], "structure": {"cell": {"a": 4.321, "b": 6.66, "c": 14.718, "alpha": 88.63, "beta": 81.11, "gamma": 77.17}, "sites": [["K", "2i", 0.1753, 0.2, 0.4474], ["C", "2i", 0.1415, 0.9765, 0.7765], ["C", "2i", 0.1683, 0.0343, 0.8629], ["C", "2i", 0.2543, 0.0741, 0.693], ["C", "2i", 0.3163, 0.1984, 0.8734], ["C", "2i", 0.4188, 0.2339, 0.7097], ["C", "2i", 0.4423, 0.2959, 0.7987], ["O", "2i", 0.2116, 0.0173, 0.6156], ["O", "2i", 0.2809, 0.5346, 0.3474], ["O", "2i", 0.4221, 0.7211, 0.4452], ["N", "2i", 0.4245, 0.6689, 0.364], ["H", "2i", 0.0773, 0.9535, 0.9222], ["H", "2i", 0.4357, 0.5819, 0.1937], ["Cl", "2i", -0.0301, 0.7699, 0.7631], ["Cl", "2i", 0.3469, 0.272, 0.9832]], "relaxed_in": "r²SCAN+rVV10", "starting_structure": "a measured one from the Crystallography Open Database", "slab": {"atoms": 90, "thickness_A": 19.5, "surface_cell": {"a": 4.32, "b": 14.72, "gamma": 98.9}}}, "values": {"surface_energy_J_per_m2": 0.14, "ionisation_energy_eV": 5.5, "electron_affinity_eV": 4.0, "ionisation_energy_hse06_eV": 5.84, "electron_affinity_hse06_eV": 3.64, "gap_at_face_eV": 1.5, "tensile_surface_stress_averaged_over_directions_N_per_m": 0.0, "outer_atoms_move_out_from_slab_middle_A": {"O": -0.05}}, "ground_state": {"method": "r²SCAN+rVV10", "program": "dft", "energy_above_hull_meV_per_atom": 484, "magnetic_order": "none"}, "notes_on_the_results": {"notes": ["The remaining notes are on the crystal's structure and ground state.", "Its volume ends 7% smaller than in the measured structure from which it began. The calculation leaves out thermal and zero-point expansion."]}, "run_times": {"this_property": ["The learned potential PET-OMat, first guess at the structure, which DFT may not use (30 atoms): 12 s on 4 vCPUs (Intel Xeon).", "The learned potential PET-OMat, screening and relaxations of candidate slabs, 4 runs: from 3.4 min (at most 128 atoms, 1 face) to 18 min (at most 128 atoms, 14 faces) on 16 vCPUs (AMD EPYC), summing to 36 min.", "r²SCAN+rVV10 relaxation in a fixed cell, 6 runs (cell with vacuum): from 31 s (60 atoms, 12 k-points, 10 steps) to 99 s (60 atoms, 8 k-points, 17 steps) on 16 vCPUs (AMD EPYC), summing to 6.5 min.", "r²SCAN+rVV10 single point, 11 runs: from 8 s (30 atoms, 40 k-points) to 45 s (120 atoms, 10 k-points, cell with vacuum) on 16 vCPUs (AMD EPYC), summing to 3.7 min.", "r²SCAN+rVV10 single point (30 atoms, 6 k-points, cell with vacuum): 19 s on 4 vCPUs (Intel Xeon).", "r²SCAN+rVV10 single point with band energies, 5 runs: from 6 s (30 atoms, 30 k-points, bands at 1 k-point) to 97 s (120 atoms, 10 k-points, bands at 26 k-points, cell with vacuum) on 16 vCPUs, summing to 3.4 min.", "HSE06 single point with band energies (30 atoms, 30 k-points, bands at 2 k-points): 28 s on 32 vCPUs (AMD EPYC).", "HSE06 single point, 3 runs (cell with vacuum): from 24 s (30 atoms, 6 k-points) to 82 s (90 atoms, 3 k-points) on 16 vCPUs (AMD EPYC), summing to 2.6 min.", "Together these used 14 vCPU-hours.", "These runs were for 3 cuts of its faces together."]}}